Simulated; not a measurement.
{"formula": "La6Ir2Se3S", "space_group": "C2/m", "property": "band gap", "method": {"name": "HSE06, without phonons or spin–orbit coupling", "program": "dft", "known_error": "In our tests HSE06 closed several narrow gaps, of up to 0.3 eV, and an optical one of 0.75 eV. A zero can also be false where the real crystal has a lower symmetry."}, "notes": ["The calculation keeps the crystal's symmetry, so it could miss a gap that needs orbitals or charges to order, or atoms to pair."], "structure": {"cell": {"a": 18.788, "b": 4.191, "c": 8.74, "beta": 105.81}, "sites": [["La", "4i", 0.1677, 0, 0.608], ["La", "4i", 0.1728, 0, 0.0717], ["La", "4i", 0.4897, 0, 0.2492], ["Ir", "4i", 0.334, 0, 0.1677], ["Se", "2a", 0, 0, 0], ["Se", "4i", 0.3397, 0, 0.6606], ["S", "2c", 0, 0, 0.5]], "relaxed_in": "r²SCAN+rVV10", "starting_structure": "a calculated one from the Alexandria database"}, "values": {"band_gap_eV": 0.0, "band_gap_with_spin_orbit_eV": null}, "ground_state": {"method": "r²SCAN+rVV10", "program": "dft", "energy_above_hull_meV_per_atom": 5, "band_gap_eV": 0.0, "band_gap_with_spin_orbit_eV": 0.0, "magnetic_order": "none"}, "notes_on_the_results": {"notes": ["HSE06 with spin–orbit coupling wasn't run, since so plain a metal would have no gap with it either."]}, "run_times": {"this_property": ["HSE06 single point with band energies (12 atoms, 60 k-points, bands at 14 k-points): 46 s on 16 vCPUs (AMD EPYC).", "HSE06 single point (12 atoms, 60 k-points): 21 s on 16 vCPUs (AMD EPYC).", "Together these used 18 vCPU-minutes."]}}